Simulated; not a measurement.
{"formula": "RbGdBeF6", "space_group": "P2_1/m", "property": "electric field gradients and quadrupole couplings", "method": {"name": "r²SCAN", "program": "dft", "known_error": "In our tests on 74 crystals, none a known magnet or with a U, 83 quadrupole couplings lay typically 10% from the measured ones, but small ones can be far off, and in four salts with nearly degenerate d orbitals Fe's Mössbauer splittings were mostly 1.6 to 3 times too large."}, "notes": ["The gradients are for atoms at rest. Vzz is the tensor's principal value of largest size. A coupling is the size of eQVzz/h, for the isotope's tabulated quadrupole moment Q (Stone, IAEA, INDC(NDS)-0833, 2021). A site's number counts its element's sites in the structure's order.", "Spin–orbit coupling is left out, which can move the gradients at and beside Gd. In our tests it moved some heavy elements' by next to nothing, and Bi's in Bi₂Se₃ by over half.", "The gradient at Gd is less sure than the known error says: in our tests on three metals, Gd's was 0.4 to 1.6 times the measured one.", "The gradients are those of the magnetic state, whose order, uneven filling of the orbitals or slight distortion can give a site a gradient or an asymmetry that the structure's symmetry forbids. Where it makes a site's atoms differ, the largest is given. An NQR line leaves out the hyperfine field of that order, which would split it.", "The remaining notes are on the crystal's structure and ground state.", "The gap of a halide in r²SCAN is typically 25 to 35% too narrow, by our tests.", "r²SCAN can choose the wrong magnetic order, or give one to a crystal that really has none."], "caution": "Some of these results are doubtful; see the notes after them.", "structure": {"cell": {"a": 6.457, "b": 5.927, "c": 7.236, "beta": 113.41}, "sites": [["Rb", "2e", 0.0815, 0.25, 0.218], ["Gd", "2e", 0.3896, 0.25, 0.8195], ["Be", "2e", 0.7673, 0.25, 0.5341], ["F", "2e", 0.5652, 0.25, 0.5949], ["F", "2e", 0.9901, 0.25, 0.7273], ["F", "4f", 0.2372, 0.5391, 0.5945], ["F", "4f", 0.3185, 0.5018, 0.0305]], "relaxed_in": "r²SCAN", "starting_structure": "a guess, made by putting other elements into another crystal's structure, and relaxing or resizing it with learned potentials"}, "values": {"sites": {"Rb": {"Vzz_1e21_V_per_m2": 1.58, "asymmetry": 0.47, "Vzz_axis": "at 74° to its shortest bond (to F)", "isotope": "87Rb", "quadrupole_coupling_size_MHz": 5.09, "highest_NQR_line_MHz": 2.63}, "Gd": {"Vzz_1e21_V_per_m2": 7.87, "asymmetry": 0.63, "isotope": "155Gd", "quadrupole_coupling_size_MHz": 242, "highest_NQR_line_MHz": 129}, "Be": {"Vzz_1e21_V_per_m2": -0.065, "asymmetry": 0.93, "isotope": "9Be", "quadrupole_coupling_size_MHz": 0.083, "highest_NQR_line_MHz": 0.047}, "F1": {"Vzz_1e21_V_per_m2": 7.63, "asymmetry": 0.19}, "F2": {"Vzz_1e21_V_per_m2": 6.72, "asymmetry": 0.16}, "F3": {"Vzz_1e21_V_per_m2": 7.38, "asymmetry": 0.25}, "F4": {"Vzz_1e21_V_per_m2": 2.36, "asymmetry": 0.03}}}, "ground_state": {"method": "r²SCAN", "program": "dft", "energy_above_hull_meV_per_atom": 0, "magnetic_order": "ferromagnetic", "kind_of_order_is_decided_in_this_method": false}, "notes_on_the_results": {"notes": ["Where the asymmetry is near 1, Vzz's sign and axis say little.", "The remaining notes are on the crystal's structure and ground state.", "The magnetic order is undecided, since the lowest states are too close to rank with confidence.", "The gap depends on the order: in r²SCAN and on the same k-points, another state, with opposed spins and no net moment, has a gap that is 0.07 eV wider."]}, "run_times": {"this_property": ["r²SCAN single point with electric field gradients (18 atoms, 150 k-points, spin-polarised): 45 s on 16 vCPUs (Intel Xeon)."]}}